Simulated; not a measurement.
{"formula": "Ca8Zn3CoSi8O28", "space_group": "P-4", "property": "effective masses", "method": {"name": "r²SCAN+U without spin–orbit coupling or phonons, as the bare bands' conductivity masses, averaged over each edge's carriers at 300 K", "program": "The DFT code and BoltzTraP2 26.3.1"}, "notes": ["A carrier's mass is the harmonic mean over directions.", "The distance to the next band is the least at one k-point, among the states within 0.1 eV of the edge.", "A density-of-states mass is that of one band with both spins which would hold as many carriers.", "The moments are held in their order, which a real crystal may have lost at 300 K. Another order, even of nearly the same energy, can halve or double a heavy mass.", "Values are capped at 50 mₑ. A heavier mass is only rough, and the interpolation's noise can make it far too light.", "The calculated cell is nearly 2 copies of a smaller one. That folds the bands, so the next band can be the same one, brought from another wavevector.", "These masses can depend strongly on the U, and with the same U two codes differed by a quarter in one of our tests. Real carriers in such a crystal may hop as small polarons, which are left out.", "The remaining notes are on the crystal's structure and ground state.", "In our tests on oxides, the gap in r²SCAN with a U missed measured ones by 0.5 eV on average, and was about as often too wide as too narrow.", "r²SCAN+U can choose the wrong magnetic order, or give one to a crystal that really has none."], "caution": "Some of these results are doubtful; see the notes after them.", "values": {"electron_mass_mₑ": 0.49, "electron_masses_by_direction_mₑ": {"in the ab plane": 0.47, "along c": 0.55}, "electron_density_of_states_mass_mₑ": 0.38, "effective_density_of_conduction_states_at_300_K_per_cm3": 6e+18, "distance_to_the_next_conduction_band_of_its_spin_eV": 0.61, "distance_to_the_conduction_bottom_of_the_other_spin_eV": 0.02, "hole_mass_mₑ": "over 50", "hole_masses_by_direction_mₑ": {"in the ab plane": "over 50", "along c": "over 50"}, "hole_density_of_states_mass_mₑ": 10, "effective_density_of_valence_states_at_300_K_per_cm3": 8.5e+20, "distance_to_the_next_valence_band_of_its_spin_eV": 0.22, "distance_to_the_valence_top_of_the_other_spin_eV": 0.84}, "structure": {"cell": {"a": 11.052, "c": 4.994}, "sites": [["Ca", "4h", 0.0815, 0.2501, 0.4963], ["Ca", "4h", 0.2497, 0.5818, 0.5017], ["Zn", "1a", 0, 0, 0], ["Zn", "2g", 0, 0.5, -0.0006], ["Co", "1c", 0.5, 0.5, 0], ["Si", "4h", 0.1089, 0.7501, 0.0656], ["Si", "4h", 0.2494, 0.3908, 0.9316], ["O", "4h", 0.0519, 0.6336, 0.2196], ["O", "4h", 0.0506, 0.8659, 0.2197], ["O", "4h", 0.1085, 0.75, 0.7457], ["O", "4h", 0.1331, 0.4483, 0.7777], ["O", "4h", 0.2489, 0.2496, 0.8163], ["O", "4h", 0.2501, 0.3924, 0.2514], ["O", "4h", 0.3655, 0.4476, 0.7761]], "relaxed_in": "r²SCAN+U (U = 2.3 eV on Co)", "starting_structure": "a calculated one from the Materials Project"}, "ground_state": {"method": "r²SCAN+U", "program": "dft", "energy_above_hull_meV_per_atom": 9, "magnetic_order": "ferromagnetic", "kind_of_order_is_decided_in_this_method": false}, "notes_on_the_results": {"notes": ["Holes: 1300 mₑ in the ab plane and 86 along c, with a harmonic mean of 230. Their density-of-states mass, that of one band with both spins which would hold as many carriers as all their valleys do, is 10.5 mₑ. At the edge's own wavevector, the next band of its spin lies 0.25 eV lower. Among the states within 0.1 eV of the edge, that vertical distance falls to about 0.22 eV. The other spin's edge lies about 0.84 eV lower.", "The remaining notes are on the crystal's structure and ground state.", "The magnetic order is undecided, since the lowest states are too close to rank with confidence."], "on_the_method": {"known_error": "We have no test on magnets or on bands as narrow as its holes', whose masses depend strongly on the functional and the U, and whose real carriers often hop as small polarons."}}, "run_times": {"this_property": ["r²SCAN+U single point with band energies, 8 runs (48 atoms, 64 k-points, spin-polarised): from 67 s (bands at 18 k-points) to 6.2 min (bands at 160 k-points) on 16 vCPUs (AMD EPYC), summing to 33 min.", "BoltzTraP2, band interpolation and Boltzmann transport (48 atoms, 4 bands, 150 irreducible k-points): 4 s on 4 vCPUs (Intel Xeon).", "Together these used 8.7 vCPU-hours."]}}